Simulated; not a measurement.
{"formula": "YOF", "space_group": "Pnma", "property": "lattice thermal conductivity", "of": {"temperature_K": 600}, "method": {"name": "the phonons' Boltzmann equation with three-phonon, four-phonon and isotope scattering, and wave-like tunnelling between branches, on forces from r²SCAN", "program": "The DFT code, phono3py 4.13 and FourPhonon 1.3, with our own scripts for the force constants", "known_error": "In our test of r²SCAN near 300 K on 7 crystals with such strongly damped phonons, it was typically a factor of 1.4 from the measured value, and mostly too low."}, "notes": ["The crystal is taken as perfectly ordered, and any mixing of its elements on one kind of site, as in a solid solution, would usually lower the conductivity, and greatly if their masses differ widely.", "The conductivity is a mean over directions, for the perfect lattice as it is at 0 K, whether or not that survives to this temperature.", "The force constants were fitted to the forces in 118 randomly displaced supercells, with Born charges found by perturbation theory with r²SCAN.", "The strongest bonds set the cubic forces' share, which says little of a loosely held atom.", "The carriers' medians are weighted by the heat that each mode carries, and that of the free path needn't be the product of the other two. These medians follow whichever modes still carry the heat, so more scattering can raise them.", "Branches are counted from the lowest at each wavevector.", "The phonons' mesh has 715 wavevectors, and a listed mode's share of the heat is that of all its equivalent wavevectors together. The modes nearest Γ also stand for the longer waves that the mesh misses, so their shares, and those of the lowest frequencies, depend on the mesh.", "Tunnelling between branches is in the conductivity, and is left out of the shares of the heat and of the medians.", "The grains' walls are taken to scatter every phonon. The values by axis within one grain have the bulk crystal's tunnelling.", "Wavevectors q are in the reciprocal axes of the conventional cell.", "The remaining notes are on the crystal's structure and ground state.", "The gap in r²SCAN is typically 20 to 30% too narrow, by our tests."], "caution": "Some of these results are doubtful; see the notes after them.", "values": {"conductivity_W_per_m_K": 4.1, "conductivity_by_axis_W_per_m_K": {"a": 2.6, "b": 4.9, "c": 4.9}, "isotopically_pure_conductivity_W_per_m_K": 4.1, "conductivity_in_100_nm_grains_W_per_m_K": 3.5, "conductivity_by_axis_within_one_100_nm_grain_W_per_m_K": {"a": 2.1, "b": 4.1, "c": 4.3}, "frequency_below_which_heat_is_carried_in_100_nm_grains_cm-1": {"50%": 115, "90%": 431}, "percent_of_heat_by_the_lowest_three_branches_in_100_nm_grains": 43, "lattice_thermal_diffusivity_mm2_per_s": 1.4, "isochoric_heat_capacity_MJ_per_m3_K": 2.87, "heat_carriers": {"median_free_path_nm": 5.6, "median_speed_km_per_s": 3.1, "median_lifetime_ps": 2.0, "percent_of_heat_capacity_that_carries_half_the_heat": 2.9}, "frequency_below_which_heat_is_carried_cm-1": {"50%": 98, "90%": 412}, "percent_of_heat_by_frequency_cm-1": {"0 to 50": 26, "50 to 100": 25, "100 to 150": 18, "150 to 200": 9, "200 to 250": 4, "250 to 300": 2, "300 to 350": 1, "350 to 400": 4, "400 to 450": 5, "450 to 500": 3, "over 500": 3}, "percent_of_heat_by_branch": {"1": 15, "2": 23, "3": 14, "4": 5, "5": 5, "6": 3, "7 to 36": 35}, "modes_that_carry_the_most_heat": [{"branch": 2, "at": "q = (0, 1/13, 0)", "equivalent_wavevectors": 2, "frequency_cm-1": 31, "speed_km_per_s": 4.4, "lifetime_ps": 51, "percent_of_heat": 3.6}, {"branch": 2, "at": "q = (0, 0, 1/11)", "equivalent_wavevectors": 2, "frequency_cm-1": 33, "speed_km_per_s": 4.3, "lifetime_ps": 41, "percent_of_heat": 3.1}, {"branch": 3, "at": "q = (1/5, 0, 0)", "equivalent_wavevectors": 2, "frequency_cm-1": 40, "speed_km_per_s": 6.5, "lifetime_ps": 20, "percent_of_heat": 2.6}, {"branch": 2, "at": "q = (1/5, 0, 1/11)", "equivalent_wavevectors": 4, "frequency_cm-1": 38, "speed_km_per_s": 4.0, "lifetime_ps": 15, "percent_of_heat": 1.6}, {"branch": 3, "at": "q = (0, 1/13, 0)", "equivalent_wavevectors": 2, "frequency_cm-1": 45, "speed_km_per_s": 6.5, "lifetime_ps": 10, "percent_of_heat": 1.6}, {"branch": 1, "at": "q = (1/5, 1/13, 0)", "equivalent_wavevectors": 4, "frequency_cm-1": 34, "speed_km_per_s": 3.7, "lifetime_ps": 19, "percent_of_heat": 1.5}, {"branch": 2, "at": "q = (1/5, 1/13, 0)", "equivalent_wavevectors": 4, "frequency_cm-1": 37, "speed_km_per_s": 4.0, "lifetime_ps": 14, "percent_of_heat": 1.4}, {"branch": 2, "at": "q = (1/5, 1/13, 1/11)", "equivalent_wavevectors": 8, "frequency_cm-1": 44, "speed_km_per_s": 3.8, "lifetime_ps": 8.9, "percent_of_heat": 1.4}], "heat_capacity_weighted_anharmonic_linewidth_percent_of_frequency": 4.8, "cubic_forces_at_classical_thermal_displacements_percent_of_harmonic": 20, "four_phonon_percent_of_heat_carrying_phonons_scattering": 10, "tunnelling_percent_of_conductivity": 12}, "structure": {"cell": {"a": 10.961, "b": 3.697, "c": 4.064}, "sites": [["Y", "4c", 0.1014, 0.25, 0.2467], ["O", "4c", 0.0165, 0.25, 0.7449], ["F", "4c", 0.2736, 0.25, 0.5884]], "relaxed_in": "r²SCAN", "starting_structure": "a calculated one from the Alexandria database"}, "ground_state": {"method": "r²SCAN", "program": "dft", "energy_above_hull_meV_per_atom": 19, "magnetic_order": "none"}, "notes_on_the_results": {"notes": ["The conductivity would be 11% higher without four-phonon scattering, and 1% lower in the relaxation-time approximation.", "Our own correction for the longest sound waves, which phono3py's mesh samples poorly, gives 9% of the conductivity.", "Tunnelling isn't calculated again for the mean values without four-phonon scattering, with one isotope of each element and in grains, but is held at 0.50 W/(m K).", "By the fitted force constants, the lowest optical mode at Γ is 72 cm⁻¹, moving the atoms mostly along b, with 82% of its kinetic energy on Y and 16% on O; and the lowest mode of the waves that double the cell, at q = (1/2, 0, 0), is 46 cm⁻¹, moving the atoms mostly along b, with 75% of its kinetic energy on Y, 14% on O and 12% on F.", "At 600 K its phonons are strongly damped. Heat then also shifts their frequencies, which is left out, and can change the value by a third or more.", "A separate calculation of its harmonic spectrum, by frozen waves, found no imaginary mode at its own wavevectors.", "The remaining notes are on the crystal's structure and ground state.", "The crystal lies 19 meV per atom above another structure of this formula, a measured one (COD 2106385) in space group R-3m."]}, "run_times": {"this_property": ["Drawing of randomly displaced supercells: 1 s on 4 vCPUs (Intel Xeon).", "r²SCAN single point, 88 runs: from 11 s (48 atoms, 4 k-points) to 25 s (48 atoms, 2×2×2 k-mesh) on 4 vCPUs (AMD EPYC), summing to 28 min.", "r²SCAN single point, 34 runs: from 7 s (48 atoms, 12 k-points) to 12 s (60 atoms, 2×2×2 k-mesh) on 16 vCPUs (AMD EPYC), summing to 5.3 min.", "r²SCAN DFPT permittivity and Born charges with their ground state (12 atoms, 60 k-points, further k-points of its own for the field's response): 8 s on 16 vCPUs (AMD EPYC).", "phono3py and FourPhonon, phonon Boltzmann transport with three-phonon scattering and randomly sampled four-phonon processes, after a fit of force constants to given forces (12 atoms, 715 three-phonon q-points): 3.5 min on 16 vCPUs (AMD EPYC).", "Together these used 4.3 vCPU-hours."]}}